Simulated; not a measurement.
{"formula": "HfMnZn11", "space_group": "C2/m", "property": "plasma frequency and Fermi velocity", "method": {"name": "r²SCAN", "program": "The DFT code and BoltzTraP2 26.3.1", "known_error": "In our tests on 28 metals, its plasma frequencies missed the measured ones by 13% in the median and were mostly too high, most of all in the magnets Fe and FeSn, at 1.7 and 2.6 times the measured."}, "notes": ["BoltzTraP2 interpolated the bands from 3008 irreducible k-points. The sums over the Fermi surface are at 300 K, without spin–orbit coupling. The plasma frequency is Drude's, unscreened. All electrons are taken to have one mean free path λ, which isn't calculated. Correlations that make electrons heavier are left out.", "These are the figures of the magnetic order that is given, and can change much with that order.", "The remaining notes are on the crystal's structure and ground state.", "r²SCAN can give a metal moments that are too large, or that the real one lacks, and can choose the wrong order."], "values": {"plasma_frequency_eV": 3.07, "rms_fermi_velocity_1e5_m_per_s": 4.73, "resistivity_times_mean_free_path_1e-16_ohm_m2": 26.5, "lowest_plasma_frequency_eV": 2.36, "highest_plasma_frequency_eV": 3.92, "resistivity_times_mean_free_path_along_best_axis_1e-16_ohm_m2": 17.4, "resistivity_times_mean_free_path_along_worst_axis_1e-16_ohm_m2": 40.1}, "structure": {"cell": {"a": 5.139, "b": 12.164, "c": 6.56, "beta": 112.29}, "sites": [["Hf", "2a", 0, 0, 0], ["Mn", "2c", 0, 0, 0.5], ["Zn", "2d", 0, 0.5, 0.5], ["Zn", "4e", 0.25, 0.25, 0], ["Zn", "8j", 0.1064, 0.3936, 0.212], ["Zn", "8j", 0.1676, 0.174, 0.3501]], "relaxed_in": "r²SCAN", "starting_structure": "a calculated one from the Alexandria database"}, "ground_state": {"method": "r²SCAN", "program": "dft", "energy_above_hull_meV_per_atom": 31, "magnetic_order": "antiferromagnetic"}, "notes_on_the_results": {"notes": ["The plasma frequency is 3.92 eV at 6° from a, 2.69 along b and 2.36 at 6° from the normal to the ab plane, with a root mean square of 3.07. On their own k-mesh, these sums have 0.23 states per eV and atom at the Fermi level.", "The resistivity times λ is 17.4 × 10⁻¹⁶ Ω m² at 6° from a, 32.4 along b and 40.1 at 6° from the normal to the ab plane, with a harmonic mean of 26.5."]}, "run_times": {"this_property": ["r²SCAN single point with band energies, 14 runs (26 atoms, 224 k-points, spin-polarised): from 89 s (bands at 64 k-points) to 4.2 min (bands at 320 k-points) on 16 vCPUs, summing to 46 min.", "BoltzTraP2, band interpolation and Boltzmann transport, 5 runs (26 atoms, 16 bands): from 3 s (64 irreducible k-points) to 78 s (3,008 irreducible k-points) on 4 vCPUs (AMD EPYC), summing to 1.7 min.", "Together these used 12 vCPU-hours."]}}